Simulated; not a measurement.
{"formula": "Cs3Pb2Cl7", "space_group": "I4/mmm", "property": "band gap", "method": {"name": "HSE06, without phonons or spin–orbit coupling, but for the values that name the coupling", "program": "dft", "known_error": "In our tests on ten halides of Tl or Pb, HSE06 without spin–orbit coupling missed the measured gap by 0.3 eV on average, either way."}, "notes": ["The change that spin–orbit coupling makes to the gap is from HSE06 made self-consistent with it.", "If this is a halide perovskite, its gap with the coupling is far too narrow: in our tests by 0.5 eV with germanium, and in static cubic cells by 1.1 to 2.1 with tin and 1.5 with lead.", "Coordinates of k are in the reciprocal axes of the conventional cell."], "structure": {"cell": {"a": 5.61, "c": 28.218}, "sites": [["Cs", "2a", 0, 0, 0], ["Cs", "4e", 0, 0, 0.18], ["Pb", "4e", 0, 0, 0.399], ["Cl", "2b", 0, 0, 0.5], ["Cl", "4e", 0, 0, 0.2992], ["Cl", "8g", 0, 0.5, 0.0954]], "relaxed_in": "r²SCAN+rVV10", "starting_structure": "a calculated one from the Alexandria database"}, "values": {"band_gap_eV": 3.1, "gap_type": "direct", "valence_top_at": "zone-boundary point k = (0.5, 0.5, 0)", "conduction_bottom_at": "zone-boundary point k = (0.5, 0.5, 0)", "least_direct_gap_eV": 3.1, "band_gap_with_spin_orbit_eV": 2.07, "least_direct_gap_with_spin_orbit_eV": 2.07}, "ground_state": {"method": "r²SCAN+rVV10", "program": "dft", "energy_above_hull_meV_per_atom": 25, "band_gap_eV": 2.72, "band_gap_with_spin_orbit_eV": 1.71, "magnetic_order": "none"}, "run_times": {"this_property": ["HSE06 single point with band energies, 2 runs (12 atoms): 9 s (9 k-points, bands at 1 k-point) and 10 s (25 k-points, bands at 2 k-points) on 16 vCPUs (AMD EPYC).", "HSE06+SOC single point with band energies (12 atoms, 9 k-points, bands at 1 k-point): 28 s on 16 vCPUs (AMD EPYC).", "Together these used 13 vCPU-minutes."]}}